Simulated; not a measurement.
{"formula": "LaAlUO6", "space_group": "P-31c", "property": "Bader charges", "method": {"name": "r²SCAN, with Bader's analysis of the density", "program": "our DFT code", "known_error": "In our tests on over 100 crystals, our DFT code's and VASP's mean charges of an element differed by 0.01 e in the median, and by about 0.3 e at most, in perchlorates, where our DFT code's match a calculation with all the electrons."}, "notes": ["A Bader charge is not an oxidation state: in a salt it's usually smaller, and in an alloy it also counts how the atoms share the space.", "Our own script averages the atoms' charges, and gives any maximum of the density on a bond between two like atoms of a non-metal or metalloid to those atoms.", "The values leave out spin–orbit coupling.", "The remaining notes are on the crystal's structure and ground state.", "Where empty 5f levels set the gap, that in r²SCAN can be far narrower than a hybrid functional's, and we haven't tested it against measurement.", "With spin–orbit coupling a gap in r²SCAN is usually too narrow, so it needn't be nearer the real one than the gap without."], "values": {"mean_charges_e": {"La": 2.28, "Al": 2.59, "U": 2.97, "O": -1.31}, "mean_basin_volumes_Å3": {"La": 19.3, "Al": 3.2, "U": 14.3, "O": 14.8}}, "structure": {"cell": {"a": 5.296, "c": 10.363}, "sites": [["La", "2b", 0, 0, 0], ["Al", "2c", "1/3", "2/3", 0.25], ["U", "2d", "2/3", "1/3", 0.25], ["O", "12i", 0.022, 0.3769, 0.1457]], "relaxed_in": "r²SCAN", "starting_structure": "a calculated one from the Alexandria database"}, "ground_state": {"method": "r²SCAN", "program": "our DFT code", "energy_above_hull_meV_per_atom": 79, "magnetic_order": "none"}, "run_times": {"this_property": ["Our DFT code, r²SCAN single point with Bader charges (18 atoms, 196 k-points): 41 s on 4 vCPUs (Intel Xeon)."]}}